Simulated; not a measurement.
{"formula": "Bi2MnTe4", "space_group": "R-3m", "property": "the electronic and static permittivities, Born charges and optical vibrations at Γ", "method": {"name": "the dielectric response, starting from the crystal as relaxed in B3LYP", "program": "our DFT code", "as_run": ["Our DFT code calculated the response to a field and the vibrations at Γ by perturbation theory in B3LYP, for the relaxed crystal, in its magnetic order. The force constants come from a coarser k-mesh than usual, on which soft polar vibrations come out too soft."], "in_general": "Perturbation theory gives the electronic permittivity and, except in most magnets, the Born charges. Where it can't take the ground state's functional, another stands in. Harmonic vibrations give the ions' part. Against measurements, r²SCAN's electronic permittivity was typically 5% off (HSE06's 2%), at worst 31% high or 66% low, and the top frequency 3%. Across 120 crystals, r²SCAN's static permittivity was typically 4% off below 20, and 21% above. Our DFT code gives the electrons' response and force constants. A repeat uses VASP. Our own scripts take slopes where runs give only forces or Berry phases, impose symmetry and sum rules, find the modes, and apply Gonze and Lee's formulas."}, "notes": ["Our DFT code calculated the response to a field and the vibrations at Γ by perturbation theory in B3LYP, for the relaxed crystal, in its magnetic order. The force constants come from a coarser k-mesh than usual, on which soft polar vibrations come out too soft."], "caution": "Some of these results are doubtful; see the notes after them.", "structure": {"cell": {"a": 4.427, "c": 54.982}, "sites": [["Bi", "6c", 0, 0, 0.4019], ["Mn", "3a", 0, 0, 0], ["Te", "6c", 0, 0, 0.0996], ["Te", "6c", 0, 0, 0.3045]], "relaxed_in": "B3LYP", "starting_structure": "a measured one from the Crystallography Open Database"}, "values": {"electronic_permittivity": null, "static_permittivity": null, "refractive_index": null, "birefringence": null, "lowest_optical_vibration_at_Γ_in_cm⁻¹": null, "highest_vibration_at_Γ_without_the_longitudinal_shift_in_cm⁻¹": null, "highest_vibration_at_Γ_with_the_longitudinal_shift_in_cm⁻¹": null}, "notes_on_the_results": {"notes": ["This tool's values are printed only as calculated, and are too unsure to count as results. The response to a field didn't converge with the k-points of our usual mesh, and a run on a finer one gave no result. It has a soft vibration that may be polar, which may need a finer k-mesh than is used for a cell of this size.", "Electronic permittivity ε∞, with the ions held: 12.29 in the plane of a and b and 3.41 along c, with a mean of 9.33. Well below the gap and above the vibrations, the mean gives a refractive index of 3.055, and the birefringence is 1.661, with the lower index for a field along c.", "Born charges in e, as means over directions: Bi +4.60 (principal values +0.81, +6.49 and +6.49), Mn +3.04 (principal values +0.86, +4.13 and +4.13), Te1 −2.67 (principal values −3.86, −3.86 and −0.30), Te2 −3.45 (principal values −4.70, −4.70 and −0.94).", "The static permittivity is too unsure to count as a result. It rests on a soft polar vibration, at about 35 cm⁻¹, which may need a finer k-mesh than this calculation has. As calculated, the static permittivity would be 119 in the plane of a and b and 3.74 along c, with a mean of 80.7. The polar vibrations' mean frequency, weighted by what each adds and taken over inverse squares, is only roughly 37 cm⁻¹.", "Optical vibrations at Γ, without the longitudinal shift, in cm⁻¹: 22 (×2), 35* (×2), 37 (×2), 39, 77* (×2), 86*, 103 (×2), 112* (×2), 114, 139*, 145, 151*. Those marked * are infrared-active. The lowest one's kinetic energy is 67% Bi and 33% Te, and the highest one's 63% Mn, 23% Te and 14% Bi. With the field that a long polar wave brings, the highest frequency in any direction is 153 cm⁻¹, and that vibration's kinetic energy is 75% Mn and 19% Te."], "on_the_method": {"caveats": ["This tool's values are printed only as calculated, and are too unsure to count as results. The response to a field didn't converge with the k-points of our usual mesh, and a run on a finer one gave no result. It has a soft vibration that may be polar, which may need a finer k-mesh than is used for a cell of this size.", "The static permittivity is too unsure to count as a result. It rests on a soft polar vibration, at about 35 cm⁻¹, which may need a finer k-mesh than this calculation has.", "Its layers, chains or molecules are all but unbound in this functional, so its volume probably depends on where the relaxation stopped."]}}, "run_times": {"this_calculation": ["Our DFT code, B3LYP DFPT Γ-point phonons with their ground state (14 atoms, 16 k-points, spin-polarised): 2.2 h on 32 vCPUs (AMD EPYC).", "Our DFT code, B3LYP single point (14 atoms, 25 k-points, spin-polarised): 3.9 min on 16 vCPUs (AMD EPYC).", "Our DFT code, B3LYP DFPT permittivity and Born charges with their ground state (14 atoms, 25 k-points, spin-polarised): 4.7 h on 32 vCPUs (AMD EPYC).", "Our DFT code, B3LYP DFPT permittivity and Born charges with their ground state, unfinished (14 atoms, 64 k-points, spin-polarised): 10 h on 32 vCPUs (AMD EPYC).", "Together these used 543 vCPU-hours."]}}